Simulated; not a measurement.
{"formula": "C18H20Cl6N2Si2", "space_group": "P-1", "property": "electric field gradients and quadrupole couplings", "method": {"name": "r²SCAN+rVV10", "program": "dft", "known_error": "In our tests on 74 crystals, 83 quadrupole couplings of various elements lay typically 10% from the measured ones, and within 25% four times in five, though small ones can be far off."}, "notes": ["The gradients are for atoms at rest. Vzz is the tensor's principal value of largest size. A coupling is the size of eQVzz/h, for the isotope's tabulated quadrupole moment Q (Stone, IAEA, INDC(NDS)-0833, 2021). A site's number counts its element's sites in the structure's order.", "Our tests had no ²H, and no ¹⁴N in a molecule. Where water or a CH₃, NH₃ or NH₄ group turns, a measured coupling is an average, and can be far smaller.", "The remaining notes are on the crystal's structure and ground state.", "In a crystal of molecules, the gap in r²SCAN+rVV10 was typically 35 to 45% narrower than by G₀W₀ in our tests."], "values": {"sites": {"N": {"Vzz_1e21_V_per_m2": -9.36, "asymmetry": 0.36, "isotope": "14N", "quadrupole_coupling_size_MHz": 4.63, "highest_NQR_line_MHz": 3.88}, "H1": {"Vzz_1e21_V_per_m2": 2.73, "asymmetry": 0.03, "isotope": "2H", "quadrupole_coupling_size_MHz": 0.188, "highest_NQR_line_MHz": 0.143}, "H2": {"Vzz_1e21_V_per_m2": 2.84, "asymmetry": 0.04, "isotope": "2H", "quadrupole_coupling_size_MHz": 0.196, "highest_NQR_line_MHz": 0.149}, "H3": {"Vzz_1e21_V_per_m2": 2.8, "asymmetry": 0.04, "isotope": "2H", "quadrupole_coupling_size_MHz": 0.194, "highest_NQR_line_MHz": 0.147}, "H4": {"Vzz_1e21_V_per_m2": 2.79, "asymmetry": 0.03, "isotope": "2H", "quadrupole_coupling_size_MHz": 0.193, "highest_NQR_line_MHz": 0.146}, "H5": {"Vzz_1e21_V_per_m2": 2.9, "asymmetry": 0.08, "isotope": "2H", "quadrupole_coupling_size_MHz": 0.2, "highest_NQR_line_MHz": 0.154}, "H6": {"Vzz_1e21_V_per_m2": 2.79, "asymmetry": 0.14, "isotope": "2H", "quadrupole_coupling_size_MHz": 0.193, "highest_NQR_line_MHz": 0.152}, "H7": {"Vzz_1e21_V_per_m2": 2.78, "asymmetry": 0.03, "isotope": "2H", "quadrupole_coupling_size_MHz": 0.192, "highest_NQR_line_MHz": 0.145}, "H8": {"Vzz_1e21_V_per_m2": 2.81, "asymmetry": 0.04, "isotope": "2H", "quadrupole_coupling_size_MHz": 0.195, "highest_NQR_line_MHz": 0.148}, "H9": {"Vzz_1e21_V_per_m2": 2.87, "asymmetry": 0.07, "isotope": "2H", "quadrupole_coupling_size_MHz": 0.198, "highest_NQR_line_MHz": 0.152}, "H10": {"Vzz_1e21_V_per_m2": 2.9, "asymmetry": 0.05, "isotope": "2H", "quadrupole_coupling_size_MHz": 0.2, "highest_NQR_line_MHz": 0.153}, "Si": {"Vzz_1e21_V_per_m2": -3.5, "asymmetry": 0.49}, "C1": {"Vzz_1e21_V_per_m2": -2.6, "asymmetry": 0.74}, "C2": {"Vzz_1e21_V_per_m2": 2.86, "asymmetry": 0.33}, "C3": {"Vzz_1e21_V_per_m2": -2.06, "asymmetry": 0.74}, "C4": {"Vzz_1e21_V_per_m2": 0.69, "asymmetry": 0.66}, "C5": {"Vzz_1e21_V_per_m2": 0.74, "asymmetry": 0.46}, "C6": {"Vzz_1e21_V_per_m2": 2.81, "asymmetry": 0.34}, "C7": {"Vzz_1e21_V_per_m2": 2.53, "asymmetry": 0.23}, "C8": {"Vzz_1e21_V_per_m2": 2.51, "asymmetry": 0.21}, "C9": {"Vzz_1e21_V_per_m2": 3.03, "asymmetry": 0.19}, "Cl1": {"Vzz_1e21_V_per_m2": 19.9, "asymmetry": 0.09, "Vzz_axis": "towards a neighbouring Si", "isotope": "35Cl", "quadrupole_coupling_size_MHz": 39.3, "highest_NQR_line_MHz": 19.7}, "Cl2": {"Vzz_1e21_V_per_m2": 19.7, "asymmetry": 0.07, "Vzz_axis": "towards a neighbouring Si", "isotope": "35Cl", "quadrupole_coupling_size_MHz": 39.0, "highest_NQR_line_MHz": 19.5}, "Cl3": {"Vzz_1e21_V_per_m2": 19.8, "asymmetry": 0.08, "Vzz_axis": "towards a neighbouring Si", "isotope": "35Cl", "quadrupole_coupling_size_MHz": 39.0, "highest_NQR_line_MHz": 19.5}}}, "structure": {"cell": {"a": 7.775, "b": 8.193, "c": 10.504, "alpha": 75.67, "beta": 79.47, "gamma": 62.57}, "sites": [["N", "2i", 0.1335, 0.3718, 0.1516], ["H", "2i", 0.0023, 0.3581, 0.6336], ["H", "2i", 0.0507, 0.923, 0.1906], ["H", "2i", 0.0719, 0.2999, 0.7958], ["H", "2i", 0.082, 0.1039, 0.0703], ["H", "2i", 0.1569, 0.9996, 0.6172], ["H", "2i", 0.2082, 0.4787, 0.9561], ["H", "2i", 0.249, 0.972, 0.1908], ["H", "2i", 0.2504, 0.2365, 0.6629], ["H", "2i", 0.3315, 0.4742, 0.5038], ["H", "2i", 0.3461, 0.7776, 0.4655], ["Si", "2i", 0.3584, 0.3021, 0.1994], ["C", "2i", 0.0126, 0.6588, 0.7532], ["C", "2i", 0.0264, 0.8274, 0.7372], ["C", "2i", 0.0883, 0.465, 0.0217], ["C", "2i", 0.0946, 0.0356, 0.1739], ["C", "2i", 0.1115, 0.3457, 0.6928], ["C", "2i", 0.1251, 0.5273, 0.6726], ["C", "2i", 0.1489, 0.8673, 0.6331], ["C", "2i", 0.246, 0.5726, 0.5692], ["C", "2i", 0.2551, 0.7425, 0.5481], ["Cl", "2i", 0.365, 0.1637, 0.3887], ["Cl", "2i", 0.42, 0.5222, 0.1864], ["Cl", "2i", 0.4271, 0.8737, 0.9125]], "relaxed_in": "r²SCAN+rVV10", "starting_structure": "a measured one from the Crystallography Open Database"}, "ground_state": {"method": "r²SCAN+rVV10", "program": "dft", "energy_above_hull_meV_per_atom": 148, "magnetic_order": "none"}, "notes_on_the_results": {"notes": ["By Löwdin's projections, Cl1's p orbital along the axis of Vzz holds 1.55 electrons, and the two across it 1.91 each on average; Cl2's p orbital along the axis of Vzz holds 1.56 electrons, and the two across it 1.91 each on average; Cl3's p orbital along the axis of Vzz holds 1.56 electrons, and the two across it 1.91 each on average. These counts move charge from anions to cations, so they compare only between sites with like neighbours, and to about 0.03 electron. In our tests such counts followed large changes of a gradient, but not always those of about 10%.", "The remaining notes are on the crystal's structure and ground state.", "Its volume ends 8% smaller than in the measured structure from which it began. The calculation leaves out thermal and zero-point expansion."]}, "run_times": {"this_property": ["r²SCAN+rVV10 single point with electric field gradients (48 atoms, 80 k-points): 18 s on 16 vCPUs (AMD EPYC).", "r²SCAN+rVV10 single point (48 atoms, 80 k-points): 34 s on 16 vCPUs (AMD EPYC).", "Together these used 14 vCPU-minutes."]}}